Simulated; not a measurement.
{"series": "Guests put into the same voids of amorphous Ni₅₅W₄₅, in which only the guest changes", "guest": "Al", "host": "amorphous Ni₅₅W₄₅", "what": "One extra Al atom, put in turn into each cell's roomiest void and the roomiest that lies 4.5 Å or more from that, and the lowest way that was found out of the place in which it comes to rest. That can be the site of a host atom, which it has pushed away. These are single hops, often uphill or with neighbours moving too, and not a path across the film.", "method": "Plane-wave PAW DFT in our DFT code, in neutral cells at the host's own lattice, with a Gaussian smearing of 0.1 eV and no vibrational terms. r²SCAN relaxed the atoms to about 0.025 eV/Å, and ran climbing-image elastic bands to 0.06, at the one k-point (¼, ¼, ¼) and without the program's default test that a top has only one unstable direction. Its energies are single points with a search for lower electronic states, on a shifted 2×2×2 mesh, with a smooth cutoff centred on 510 eV, and are extrapolated to no smearing. PBEsol and RPBE have the same structures, scaled to the host's volume in that functional, with no relaxation or search of their own, so a very low barrier can come out negative. They start from r²SCAN's state, or for a foreign guest from V to Ni afresh, with a moment on it.", "search": "The learned potential PET-MAD-S 1.6 let the guest fall, up to six times, to any lower state that it found within 2 Å or behind a barrier under 0.3 eV. It then pulled it in up to 16 directions until it rested in a well 2 Å or more away, and relaxed up to six of those paths. r²SCAN ran up to four of the lowest. From r²SCAN's start, another learned potential then made bands to up to 32 points around the guest, and r²SCAN ran up to three of the lowest. Where r²SCAN met a lower start, both searches proposed again from there, for up to six rounds in all. r²SCAN's lowest band from the last start that moves the guest 1.8 Å or more is given, with any that ends in a well preferred. In 3 of the voids a like guest's result pointed to a much lower path or site, so its path, or its whole structure with this guest in its place, was tried too, with more rounds from any lower start. ", "definitions": "The solution energy is the cell's with the guest, less the host's and that of an atom of the guest's element. Where the host relaxed to a lower state once the guest was taken out, that state is the reference (host_settled_by_eV). The barrier is the path's top over its start, and the top over the element is the sum of those two. Any settling of the glass along the path counts in its top and end. An element's reference is its crystal, relaxed in each functional: face-centred cubic Al. A rate is (kT/h) exp(−barrier/kT), with that prefactor assumed, for a guest that is already at the start. It ignores the hop back, and so is no rate of diffusion. Neighbours lie within 0.45 Å of the sum of the two covalent radii. Charges and volumes are Bader's, and are null where the program warned of unstable basins at or beside the guest, and for Be, whose charges proved erratic. Moments are Hirshfeld's, and in a host that is otherwise no magnet a small one on the cell alone may be an artefact. atoms_near lists those within 3.6 Å of the guest, by their x, y and z from it in Å. band is at the one k-point, and gives each image's distance of the guest from its start in Å, and its energy in eV. Of the other bands, an unfinished one was usually stopped as too high, so its top is no saddle, and one to no well ends under 0.05 eV below its top. band's_warnings are the program's own codes. estimated_change_at_a_relaxed_volume_eV comes from the pressures and the bulk modulus, and isn't included in any value.", "lab_check": "This missed its check. In 16 scored cases in glasses of metals alone, the main method's mean barrier was on average 48% from the measured activation energy of diffusion (Hahn et al., 1987; Dörner and Mehrer, 1991; Sharma et al., 1994; Faupel et al., 2003; Rigoni et al., 2024), and too low in all, where our mark was 20%. So these single hops' barriers and rates shouldn't be taken for those of long-range diffusion. Changes between guests in one glass were off by a mean of 0.18 eV, or 65% of their measured size, and 8 of the 8 over 0.3 eV had the right sign. Ag's mean barrier in CuZr was 32% over a doubtful measurement that we had set aside beforehand. No solution energy was checked.", "known_errors": "Sites differ, so in nitrides and carbides a case's mean solution energy has a standard error of about 0.24 eV (34% of its typical size), and its mean barrier one of 0.23 eV (18%). In other hosts those are 0.16 eV (26%) and 0.18 eV (16%). A missed path leaves a barrier too high, and a missed site leaves a solution energy too high and usually its barrier too low. A settling of the glass that no run exposed counts as binding, and leaves a solution energy too low. The later rounds of the search lowered the first round's top by over 0.1 eV in 161 of 791 voids. In 5% of hops the motion across the top is chiefly the host's, so the barrier of the guest's own step may differ. In 15 cases, a search twice as hard from another seed moved 90 solution energies by a mean of 0.24 eV (31% of their mean size): 22 down and 14 up by over 0.1 eV, and at worst by 2.0. It moved 88 barriers by a mean of 0.29 eV (22% of their mean size): 22 down and 24 up by over 0.1 eV, and at worst by 2.5. It moved those 15 cases' mean barriers by a mean of 0.16 eV (12% of their mean size). Going from the one k-point to the mesh moved 1309 barriers of voids and vacancies by a mean of 0.05 eV (5% of their mean size), and a 3×3×3 mesh then moved 16 voids' barriers by a mean of 0.02 eV (1% of their mean size). VASP's r²SCAN, on the same structures, differed from 23 barriers by a mean of 0.005 eV (0.5% of their mean size). The test of a top's order left 13 voids' barriers unchanged, 12 of them in metallic glasses. Three more, in trial cells of nitrides, gave no comparison, as the repeat found a lower start. No larger cell was tried.", "the_host": {"cells": "3 periodic cells with no surface, chosen from four or five for a low energy and no strong Bragg peak, though so small a cell can be partly ordered or demixed. Learned potentials quenched them from the melt (NEP89, under 1 GPa, at about 2 and 30 K/ps; PET-MAD-S 1.6 at about 60 K/ps). The learned PET-MAD-S 1.6 annealed each briefly and kept whichever of 520 or more local disturbances, swaps of unlike atoms among them, lowered it, and r²SCAN relaxed it to about zero stress. Such a glass can still settle further, and a deposited film can be more porous, less pure or crystalline.", "atoms_in_a_cell": {"Ni": 55, "W": 45}, "in_r²SCAN_without_spin": {"density_g_cm3": 14.75, "one_cell's_rough_bulk_modulus_GPa": 280, "states_at_the_Fermi_level_per_eV_and_atom": 0.85, "mean_Bader_charges_e": {"Ni": -0.38, "W": 0.46}}}, "over_the_voids": {"solution_energy_eV": {"count": 6, "mean": {"PBEsol": -1.0, "RPBE": -0.91}, "r²SCAN's_range": [-1.77, 0.35], "r²SCAN's_standard_error": 0.31, "methods'_agreement_beyond_0.05_eV": {"on_each_member's_sign": {"agree": 6, "disagree": 0}, "on_each_pair's_order": {"agree": 14, "disagree": 0, "too_close_to_tell": 1}}}, "barrier_eV": {"count": 6, "mean": {"r²SCAN": 2.23, "PBEsol": 2.26, "RPBE": 2.06}, "r²SCAN's_range": [1.07, 3.22], "r²SCAN's_standard_error": 0.34, "methods'_agreement_beyond_0.05_eV": {"on_each_member's_sign": {"agree": 6, "disagree": 0}, "on_each_pair's_order": {"agree": 14, "disagree": 0, "too_close_to_tell": 1}}}, "top_over_the_element_eV": {"count": 6, "mean": {"PBEsol": 1.26, "RPBE": 1.15}, "r²SCAN's_range": [-0.13], "r²SCAN's_standard_error": 0.3, "methods'_agreement_beyond_0.05_eV": {"on_each_member's_sign": {"agree": 6, "disagree": 0}, "on_each_pair's_order": {"agree": 15, "disagree": 0}}}}, "voids": [{"cell": 1, "took_the_site_of_a_host_atom": "Ni", "solution_energy_eV": {"r²SCAN": -0.94, "PBEsol": -0.96, "RPBE": -0.82}, "barrier_eV": {"r²SCAN": 1.83, "PBEsol": 1.86, "RPBE": 1.77}, "top_over_the_element_eV": {"r²SCAN": 0.89, "PBEsol": 0.9, "RPBE": 0.95}, "end_over_start_eV": {"r²SCAN": 0.05, "PBEsol": 0.05, "RPBE": -0.03}, "log10_of_the_hop's_rate_per_s": {"100 °C": {"r²SCAN": -11.9, "PBEsol": -12.2, "RPBE": -11.1, "spread": 1.1}, "400 °C": {"r²SCAN": -0.6, "PBEsol": -0.8, "RPBE": -0.1, "spread": 0.7}}, "in_r²SCAN": {"start's_distance_from_the_void_Å": 1.9, "at_the_start": {"neighbours": {"Ni": {"count": 6, "shortest_Å": 2.41, "mean_Å": 2.71}, "W": {"count": 6, "shortest_Å": 2.65, "mean_Å": 2.84}}, "charge_e": 1.81, "volume_Å³": 6.5, "moment_μB": 0.0, "atoms_near": "Ni 1.83 -0.42 -1.51; Ni 0.06 2.22 1.30; W 0.20 0.09 2.64; W -2.56 -0.68 -0.43; Ni -1.84 1.71 -0.95; W 2.38 1.30 0.38; W -0.43 -1.16 -2.46; Ni -1.68 -1.38 1.80; Ni -0.99 -2.66 -0.23; Ni 0.61 -2.23 1.75; Ni 0.38 2.75 -0.91; W -2.26 1.36 1.56; W 1.43 -2.78 -0.49; W -0.48 1.51 -3.08"}, "host_atoms_displaced_over_1_Å_at_the_start": {"Ni": 2}, "rise_in_the_cell's_pressure_on_insertion_GPa": 2.63, "estimated_change_at_a_relaxed_volume_eV": {"solution_energy": -0.1, "barrier": -0.05}, "at_the_top": {"neighbours": {"Ni": {"count": 6, "shortest_Å": 2.22, "mean_Å": 2.42}, "W": {"count": 5, "shortest_Å": 2.76, "mean_Å": 2.89}}, "charge_e": 2.0, "volume_Å³": 5.4, "moment_μB": 0.0, "atoms_near": "Ni 1.09 0.91 -1.72; Ni -0.37 -1.18 1.87; Ni -2.00 -1.32 -0.26; Ni -0.93 2.17 -0.64; Ni 1.81 -1.55 0.80; Ni 2.67 0.28 -0.24; W -0.81 1.33 2.27; W -1.39 0.20 -2.44; W 1.34 2.54 0.39; W -0.17 -2.92 -0.43; W 1.96 0.67 2.22; Ni 0.90 -1.24 -2.72; Ni -2.67 -0.28 1.80; W -3.27 0.80 -0.36"}, "moving_most_across_the_top": "W, 3.0 Å from the guest", "at_the_end": {"neighbours": {"Ni": {"count": 9, "shortest_Å": 2.38, "mean_Å": 2.52}, "W": {"count": 4, "shortest_Å": 2.87, "mean_Å": 3.03}}, "charge_e": 2.01, "volume_Å³": 5.5, "moment_μB": 0.0}, "jump_Å": 3.17, "neighbours_left_behind": 7, "other_atoms_that_moved_over_1_Å": ["W 2.9", "Ni 2.9", "W 2.6"], "band": [[0.0, 0.0], [0.4, 0.54], [0.8, 0.98], [1.0, 0.94], [1.4, 1.4], [1.6, 1.95], [1.6, 1.48], [1.7, 1.03], [2.3, 0.84], [3.0, 0.23], [3.2, 0.08]], "other_bands'_tops_eV": ["4.38", "2.64 (unfinished)", "4.54 (unfinished)"], "moved_with_spin": false, "rise_in_the_cell's_pressure_from_start_to_top_GPa": 0.57}}, {"cell": 1, "took_the_site_of_a_host_atom": "W", "solution_energy_eV": {"PBEsol": -1.3}, "barrier_eV": {"r²SCAN": 3.22, "PBEsol": 3.25, "RPBE": 2.99}, "top_over_the_element_eV": {"PBEsol": 1.96}, "end_over_start_eV": {"r²SCAN": -0.13, "PBEsol": -0.08, "RPBE": -0.14}, "log10_of_the_hop's_rate_per_s": {"100 °C": {"r²SCAN": -30.6, "PBEsol": -31.1, "RPBE": -27.5, "spread": 3.6}, "400 °C": {"r²SCAN": -11.0, "PBEsol": -11.2, "RPBE": -9.2, "spread": 2.0}}, "in_r²SCAN": {"start's_distance_from_the_void_Å": 2.1, "at_the_start": {"neighbours": {"Ni": {"count": 3, "shortest_Å": 2.42, "mean_Å": 2.58}, "W": {"count": 8, "shortest_Å": 2.71, "mean_Å": 2.82}}, "charge_e": null, "moment_μB": 0.0, "atoms_near": "Ni -1.74 0.90 -1.42; Ni 1.61 -0.05 2.09; Ni -0.26 2.66 -0.29; W 2.35 -1.36 -0.09; W -2.39 -1.27 -0.27; W 0.07 -2.19 1.65; W 0.09 1.92 2.00; W 2.32 1.59 -0.08; W 0.55 1.57 -2.33; W -2.37 1.13 1.23; Ni -0.43 -0.72 -2.82; W -0.28 -2.66 -1.35; Ni -0.73 -0.24 2.98"}, "host_atoms_displaced_over_1_Å_at_the_start": {"Ni": 3, "W": 2}, "rise_in_the_cell's_pressure_on_insertion_GPa": 2.36, "estimated_change_at_a_relaxed_volume_eV": {"solution_energy": -0.08, "barrier": -0.15}, "at_the_top": {"neighbours": {"Ni": {"count": 3, "shortest_Å": 2.08, "mean_Å": 2.34}, "W": {"count": 7, "shortest_Å": 2.46, "mean_Å": 2.89}}, "charge_e": 1.84, "volume_Å³": 6.2, "moment_μB": 0.0, "atoms_near": "Ni -0.14 -0.01 2.08; Ni -0.09 -0.70 -2.04; W 0.80 1.92 -1.32; W -0.26 -2.66 -0.37; W -2.31 -1.04 1.04; Ni -0.15 2.63 0.89; W 2.39 -1.27 1.25; W 2.32 1.58 1.14; Ni 1.99 -1.96 -1.21; W -2.64 -0.58 -1.62; W 2.96 0.32 -1.07; Ni -1.21 1.53 -2.85"}, "moving_most_across_the_top": "the guest", "at_the_end": {"neighbours": {"Ni": {"count": 7, "shortest_Å": 2.38, "mean_Å": 2.48}, "W": {"count": 5, "shortest_Å": 2.6, "mean_Å": 2.69}}, "charge_e": 2.06, "volume_Å³": 4.6, "moment_μB": 0.0}, "jump_Å": 2.44, "neighbours_left_behind": 6, "other_atoms_that_moved_over_1_Å": ["Ni 2.4"], "band": [[0.0, 0.0], [0.4, 0.47], [0.7, 1.85], [1.1, 2.85], [1.3, 3.17], [1.4, 2.85], [1.4, 2.87], [1.3, 3.3], [1.7, 2.15], [2.2, 0.25], [2.4, -0.14]], "other_bands'_tops_eV": ["4.03 (unfinished)", "4.06 (unfinished)", "4.14 (unfinished)", "4.60 (unfinished)", "5.11 (unfinished)"], "moved_with_spin": false, "rise_in_the_cell's_pressure_from_start_to_top_GPa": 1.61}}, {"cell": 2, "took_the_site_of_a_host_atom": "Ni", "solution_energy_eV": {"r²SCAN": -1.57, "PBEsol": -1.49, "RPBE": -1.34}, "barrier_eV": {"r²SCAN": 2.79, "PBEsol": 2.81, "RPBE": 2.54}, "top_over_the_element_eV": {"r²SCAN": 1.23, "PBEsol": 1.32, "RPBE": 1.2}, "end_over_start_eV": {"r²SCAN": 2.72, "PBEsol": 2.78, "RPBE": 2.47}, "log10_of_the_hop's_rate_per_s": {"100 °C": {"r²SCAN": -24.8, "PBEsol": -25.0, "RPBE": -21.5, "spread": 3.5}, "400 °C": {"r²SCAN": -7.8, "PBEsol": -7.9, "RPBE": -5.9, "spread": 2.0}}, "in_r²SCAN": {"start's_distance_from_the_void_Å": 1.4, "at_the_start": {"neighbours": {"Ni": {"count": 5, "shortest_Å": 2.34, "mean_Å": 2.55}, "W": {"count": 8, "shortest_Å": 2.64, "mean_Å": 2.87}}, "charge_e": 1.91, "volume_Å³": 5.7, "moment_μB": 0.0, "atoms_near": "Ni -1.61 0.16 1.69; Ni -2.40 0.32 -0.62; Ni -1.64 -1.89 -0.05; Ni -0.74 1.86 -1.60; W 1.53 0.58 -2.07; W 2.49 -1.02 0.25; W -0.99 -0.51 -2.48; W 0.60 1.58 2.17; W 0.70 -1.09 2.54; Ni 0.60 -2.72 0.66; W 0.62 -2.41 -1.71; W -1.53 2.56 0.64; W 1.13 2.98 -0.14; Ni 2.92 1.49 0.47"}, "host_atoms_displaced_over_1_Å_at_the_start": {"Ni": 1}, "rise_in_the_cell's_pressure_on_insertion_GPa": 2.29, "estimated_change_at_a_relaxed_volume_eV": {"solution_energy": -0.08, "barrier": -0.12}, "at_the_top": {"neighbours": {"Ni": {"count": 7, "shortest_Å": 2.22, "mean_Å": 2.5}, "W": {"count": 3, "shortest_Å": 2.57, "mean_Å": 2.83}}, "charge_e": 2.02, "volume_Å³": 5.4, "moment_μB": 0.0, "atoms_near": "Ni -0.71 -0.93 -1.89; Ni 0.04 -0.18 2.22; Ni 0.84 1.52 -1.45; Ni -0.06 -2.26 0.28; W 0.13 2.39 0.94; Ni -1.79 2.00 -0.83; Ni -2.11 -1.27 1.44; Ni 1.98 -1.53 1.41; W -2.21 1.16 1.51; Ni -2.81 -0.29 -0.80; W 1.72 -1.66 -1.80; W 2.17 1.03 2.29; Ni -0.94 1.24 -2.99"}, "moving_most_across_the_top": "the guest", "at_the_end": {"neighbours": {"Ni": {"count": 7, "shortest_Å": 2.18, "mean_Å": 2.39}, "W": {"count": 3, "shortest_Å": 2.61, "mean_Å": 2.84}}, "charge_e": 2.08, "volume_Å³": 4.8, "moment_μB": 0.0}, "jump_Å": 2.16, "neighbours_left_behind": 7, "other_atoms_that_moved_over_1_Å": ["Ni 1.9", "W 1.6", "Ni 1.6", "W 1.5", "W 1.1", "Ni 1.1"], "band": [[0.0, 0.0], [0.1, 0.09], [0.1, 0.35], [0.1, 0.85], [0.1, 1.01], [0.2, 1.14], [0.3, 1.12], [0.3, 1.21], [0.8, 1.99], [1.6, 2.65], [2.2, 2.55]], "other_bands'_tops_eV": ["3.29", "3.48", "3.61 (unfinished)", "3.84 (unfinished)", "4.43 (unfinished)"], "moved_with_spin": false, "rise_in_the_cell's_pressure_from_start_to_top_GPa": 1.34}}, {"cell": 2, "took_the_site_of_a_host_atom": "W", "solution_energy_eV": {"r²SCAN": -1.77, "PBEsol": -1.74, "RPBE": -1.56}, "barrier_eV": {"r²SCAN": 1.64, "PBEsol": 1.63, "RPBE": 1.34}, "top_over_the_element_eV": {"r²SCAN": -0.13, "PBEsol": -0.11, "RPBE": -0.22}, "end_over_start_eV": {"r²SCAN": -0.24, "PBEsol": -0.19, "RPBE": -0.2}, "log10_of_the_hop's_rate_per_s": {"100 °C": {"r²SCAN": -9.2, "PBEsol": -9.2, "RPBE": -5.2, "spread": 4.0}, "400 °C": {"r²SCAN": 0.9, "PBEsol": 0.9, "RPBE": 3.1, "spread": 2.2}}, "in_r²SCAN": {"start's_distance_from_the_void_Å": 3.6, "at_the_start": {"neighbours": {"Ni": {"count": 6, "shortest_Å": 2.34, "mean_Å": 2.46}, "W": {"count": 5, "shortest_Å": 2.6, "mean_Å": 2.77}}, "charge_e": 1.94, "volume_Å³": 5.4, "moment_μB": 0.0}, "host_atoms_displaced_over_1_Å_at_the_start": {"Ni": 1, "W": 2}, "rise_in_the_cell's_pressure_on_insertion_GPa": 2.09, "estimated_change_at_a_relaxed_volume_eV": {"solution_energy": -0.07, "barrier": -0.08}, "at_the_top": {"neighbours": {"Ni": {"count": 7, "shortest_Å": 2.31, "mean_Å": 2.55}, "W": {"count": 4, "shortest_Å": 2.59, "mean_Å": 2.75}}, "charge_e": 1.92, "volume_Å³": 5.7, "moment_μB": 0.0, "atoms_near": "Ni 0.26 -1.67 1.57; Ni 1.95 0.00 1.44; Ni 2.09 0.77 -1.05; Ni 0.87 -2.22 -0.68; Ni 0.53 2.04 1.33; W -2.12 0.42 -1.44; W -0.01 2.29 -1.41; Ni -2.54 -0.73 0.97; W -1.59 -2.19 -0.86; Ni 0.27 0.08 -2.85; W -2.08 1.79 0.89; Ni -0.14 0.77 3.13; W 3.21 -1.44 -0.14; Ni 2.27 -1.30 -2.44"}, "moving_most_across_the_top": "Ni, 2.3 Å from the guest", "at_the_end": {"neighbours": {"Ni": {"count": 6, "shortest_Å": 2.36, "mean_Å": 2.46}, "W": {"count": 6, "shortest_Å": 2.71, "mean_Å": 2.88}}, "charge_e": 1.94, "volume_Å³": 5.5, "moment_μB": 0.0}, "jump_Å": 2.41, "neighbours_left_behind": 6, "other_atoms_that_moved_over_1_Å": ["Ni 2.5", "Ni 2.5"], "band": [[0.0, 0.0], [0.1, 0.07], [0.3, 0.37], [0.5, 0.94], [0.8, 1.23], [1.2, 1.59], [1.4, 1.66], [1.5, 1.22], [1.9, 0.35], [2.2, -0.09], [2.4, -0.24]], "other_bands'_tops_eV": ["1.90", "1.90 (unfinished)", "2.81 (unfinished)", "2.96 (unfinished)", "3.28 (unfinished)"], "moved_with_spin": false, "rise_in_the_cell's_pressure_from_start_to_top_GPa": 1.05}}, {"cell": 3, "doubts": ["Some of these results are doubtful; see the notes after them."], "solution_energy_eV": {"r²SCAN": 0.35, "PBEsol": 0.47, "RPBE": 0.31}, "barrier_eV": {"r²SCAN": 1.07, "PBEsol": 1.12, "RPBE": 1.08}, "top_over_the_element_eV": {"r²SCAN": 1.42, "PBEsol": 1.59, "RPBE": 1.38}, "end_over_start_eV": {"r²SCAN": 0.39, "PBEsol": 0.46, "RPBE": 0.41}, "log10_of_the_hop's_rate_per_s": {"100 °C": {"r²SCAN": -1.6, "PBEsol": -2.2, "RPBE": -1.7, "spread": 0.6}, "400 °C": {"r²SCAN": 5.1, "PBEsol": 4.8, "RPBE": 5.1, "spread": 0.3}}, "in_r²SCAN": {"start's_distance_from_the_void_Å": 0.7, "at_the_start": {"neighbours": {"Ni": {"count": 5, "shortest_Å": 2.2, "mean_Å": 2.27}, "W": {"count": 5, "shortest_Å": 2.48, "mean_Å": 2.78}}, "charge_e": 1.98, "volume_Å³": 4.8, "moment_μB": 0.0, "atoms_near": "Ni 1.19 -0.49 1.78; Ni -0.85 0.90 1.86; Ni -1.90 0.08 -1.25; Ni 2.05 0.06 -1.02; Ni -0.65 2.22 -0.47; W 0.02 -2.06 -1.39; W 1.49 2.01 0.99; W 0.03 0.99 -2.56; W -2.41 -0.96 1.04; Ni -0.40 -2.49 1.60; W 2.11 -2.31 0.50; Ni -2.81 1.60 0.48; Ni 3.36 0.37 1.08; Ni -2.52 -2.27 -1.12"}, "host_atoms_displaced_over_1_Å_at_the_start": {}, "rise_in_the_cell's_pressure_on_insertion_GPa": 3.24, "estimated_change_at_a_relaxed_volume_eV": {"solution_energy": -0.16, "barrier": -0.04}, "at_the_top": {"neighbours": {"Ni": {"count": 7, "shortest_Å": 2.26, "mean_Å": 2.6}, "W": {"count": 5, "shortest_Å": 2.54, "mean_Å": 2.7}}, "charge_e": 1.92, "volume_Å³": 5.4, "moment_μB": 0.0, "atoms_near": "Ni 2.23 0.39 -0.02; Ni 0.23 -0.72 2.32; Ni -2.49 -0.16 -0.27; Ni -1.56 1.97 0.25; W -1.04 -2.31 -0.07; W -1.08 1.24 -1.99; W 0.58 1.90 1.76; W 1.55 -2.08 -0.90; Ni -1.74 0.46 2.14; Ni -0.28 -1.19 -2.53; Ni 1.54 0.35 -2.34; W 1.07 2.65 -0.80; Ni 2.42 0.35 2.31; W 1.10 -2.78 1.59"}, "moving_most_across_the_top": "W, 6.7 Å from the guest", "at_the_end": {"neighbours": {"Ni": {"count": 7, "shortest_Å": 2.29, "mean_Å": 2.51}, "W": {"count": 6, "shortest_Å": 2.58, "mean_Å": 2.9}}, "charge_e": 2.0, "volume_Å³": 5.2, "moment_μB": 0.0}, "jump_Å": 2.28, "neighbours_left_behind": 4, "other_atoms_that_moved_over_1_Å": ["W 1.7", "Ni 1.5", "Ni 1.3", "W 1.1"], "band": [[0.0, 0.0], [0.2, 0.61], [0.8, 0.83], [1.3, 0.77], [1.4, 0.83], [1.4, 1.02], [1.4, 0.67], [1.6, 0.91], [1.9, 0.94], [2.1, 0.55], [2.3, 0.38]], "other_bands'_tops_eV": ["1.10", "1.10", "1.12", "1.12", "1.68 (unfinished)"], "moved_with_spin": false, "rise_in_the_cell's_pressure_from_start_to_top_GPa": 0.39}, "notes_on_the_results": {"doubts": ["The motion across the top is chiefly that of other atoms, so the barrier of the hopping atom's own step may differ."]}}, {"cell": 3, "took_the_site_of_a_host_atom": "Ni", "solution_energy_eV": {"r²SCAN": -1.14, "PBEsol": -1.0, "RPBE": -1.0}, "barrier_eV": {"r²SCAN": 2.81, "PBEsol": 2.88, "RPBE": 2.66}, "top_over_the_element_eV": {"r²SCAN": 1.67, "PBEsol": 1.88, "RPBE": 1.66}, "end_over_start_eV": {"r²SCAN": 2.12, "PBEsol": 2.22, "RPBE": 2.07}, "log10_of_the_hop's_rate_per_s": {"100 °C": {"r²SCAN": -25.1, "PBEsol": -26.0, "RPBE": -23.0, "spread": 3.0}, "400 °C": {"r²SCAN": -7.9, "PBEsol": -8.4, "RPBE": -6.7, "spread": 1.7}}, "in_r²SCAN": {"start's_distance_from_the_void_Å": 1.9, "at_the_start": {"neighbours": {"Ni": {"count": 8, "shortest_Å": 2.38, "mean_Å": 2.56}, "W": {"count": 5, "shortest_Å": 2.72, "mean_Å": 2.9}}, "charge_e": 1.92, "volume_Å³": 5.8, "moment_μB": 0.0, "atoms_near": "Ni -1.92 1.35 -0.36; Ni 1.89 0.47 1.51; Ni -0.15 -1.83 -1.74; Ni 0.23 2.12 -1.47; Ni -0.22 0.62 2.52; Ni 0.67 -1.64 1.91; Ni 1.14 0.16 -2.37; Ni -1.38 0.21 -2.32; W 2.16 -1.53 -0.60; W -2.03 -0.97 1.76; W -2.35 -1.61 -0.62; W 0.35 2.79 0.89; W 2.74 1.16 -0.68; Ni -0.26 -3.12 0.36; Ni -2.38 1.49 1.98"}, "host_atoms_displaced_over_1_Å_at_the_start": {"Ni": 6, "W": 1}, "rise_in_the_cell's_pressure_on_insertion_GPa": 2.86, "estimated_change_at_a_relaxed_volume_eV": {"solution_energy": -0.12, "barrier": -0.12}, "at_the_top": {"neighbours": {"Ni": {"count": 7, "shortest_Å": 2.15, "mean_Å": 2.46}, "W": {"count": 3, "shortest_Å": 2.57, "mean_Å": 2.82}}, "charge_e": 1.98, "volume_Å³": 5.4, "moment_μB": 0.0}, "moving_most_across_the_top": "the guest", "at_the_end": {"neighbours": {"Ni": {"count": 7, "shortest_Å": 2.19, "mean_Å": 2.43}, "W": {"count": 3, "shortest_Å": 2.67, "mean_Å": 2.8}}, "charge_e": 1.94, "volume_Å³": 5.5, "moment_μB": 0.0}, "jump_Å": 2.18, "neighbours_left_behind": 7, "other_atoms_that_moved_over_1_Å": ["Ni 2.4", "Ni 1.9"], "band": [[0.0, 0.0], [0.1, 0.27], [0.1, 0.61], [0.3, 1.06], [0.8, 1.82], [1.4, 2.52], [1.7, 2.64], [2.1, 2.55], [2.3, 2.52], [2.3, 2.26], [2.2, 2.0]], "other_bands'_tops_eV": ["2.77", "3.19 (unfinished)", "3.44 (unfinished)", "3.55 (unfinished)"], "moved_with_spin": false, "rise_in_the_cell's_pressure_from_start_to_top_GPa": 1.2}}], "run_times": ["a search for paths on the learned potential PET-MAD-S 1.6 (101 atoms): 3,577 s on 16 vCPUs (AMD EPYC).", "r²SCAN relaxations and elastic bands in our DFT code, for a guest in a void, 6 runs (101 atoms): 551 to 2,129 s each on 16 vCPUs (AMD EPYC).", "searches for saddles and their ends with a learned potential, and not DFT, 8 runs (101 atoms): 75 to 226 s each on one shared H100.", "r²SCAN relaxations and elastic bands in our DFT code, for a guest in a void, 6 runs (101 atoms): 62 to 97 s each on one H200.", "searches for lower electronic states, and single points in r²SCAN, PBEsol and RPBE, in our DFT code, 5 runs (100 to 101 atoms): 46 to 130 s each on one H200.", "r²SCAN relaxations and elastic bands in our DFT code, for a guest in a void, 7 runs (101 atoms): 26 to 68 s each on one H100.", "a search for paths on the learned potential PET-MAD-S 1.6, 2 runs (101 atoms): 1,033 to 1,392 s each on 4 vCPUs (AMD EPYC, Intel Xeon).", "searches for lower electronic states, and single points in r²SCAN, PBEsol and RPBE, in our DFT code, 4 runs (100 to 101 atoms): 49 to 120 s each on one H100.", "r²SCAN relaxation of an element's crystal in our DFT code (1 atoms): 6 s on 8 vCPUs (AMD EPYC).", "PBEsol relaxation of an element's crystal in our DFT code (1 atoms): 5 s on 8 vCPUs (AMD EPYC).", "RPBE relaxation of an element's crystal in our DFT code (1 atoms): 6 s on 8 vCPUs (AMD EPYC)."]}